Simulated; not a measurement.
{"formula": "CuFe2S4", "space_group": "R3m", "property": "magnetocrystalline anisotropy and orbital moments", "method": {"name": "r²SCAN with spin–orbit coupling, in the projected form, by second variation, without the spins' canting", "program": "dft", "known_error": "Our tests hardly cover such a crystal, and so don't give its error. r²SCAN has no unique form for spins that can tilt. On 60 random magnets with small cells, in the DFT code but with older PAW data and coarser k-meshes, the spin–orbit part in its multicollinear form, which we trust less, differed from the projected form's by a median of 21%, and had the other sign for 6."}, "notes": ["These values belong to the calculated collinear order, which may well not be the real one, and another order would have others.", "The remaining notes are on the crystal's structure and ground state.", "r²SCAN's large moments can open a gap in a chalcogenide or pnictide of Fe, Co or Ni that is really a metal, as FeSe is, though a real gap may also be over twice as wide.", "r²SCAN can choose the wrong magnetic order, or give one to a crystal that really has none."], "caution": "Some of these results are doubtful; see the notes after them.", "structure": {"cell": {"a": 6.756, "c": 16.516}, "sites": [["Cu", "3a", 0, 0, 0], ["Cu", "3a", 0, 0, 0.2498], ["Fe", "3a", 0, 0, 0.6143], ["Fe", "9b", 0.166, 0.834, 0.4578], ["S", "3a", 0, 0, 0.3841], ["S", "3a", 0, 0, 0.8641], ["S", "9b", 0.15, 0.85, 0.7077], ["S", "9b", 0.1768, 0.8232, 0.2008]], "relaxed_in": "r²SCAN", "starting_structure": "a calculated one from the Alexandria database"}, "values": {"anisotropy_constant_MJ_per_m3": 0.18, "anisotropy_energy_meV_per_magnetic_atom": 0.063, "easy_axis": "c", "direction_is_clear_of_the_known_error": null, "orbital_moments_μB": {"spins along c": {"Cu2": 0.003, "Fe2": 0.04, "Fe1": 0.039, "S1": -0.004, "S2": -0.003}, "spins along a": {"Cu2": 0.001, "Fe2": 0.039, "Fe1": 0.038, "S1": -0.002, "S2": -0.001}}}, "ground_state": {"method": "r²SCAN", "program": "dft", "energy_above_hull_meV_per_atom": 88, "magnetic_order": "antiferromagnetic"}, "notes_on_the_results": {"notes": ["In the calculated order, spins are parallel out to 3.39 Å, and opposed in all of the Fe1–Fe2 pairs at 3.52 Å. An element's sites are numbered as they come in the structure. The real crystal's pattern can be another.", "These values may be far off, even in sign, since it is an insulator whose Fe has 3 of one spin's d orbitals, and 1 of the other's, over 80% full.", "Spin–orbit coupling is added to the collinear state by second variation. In r²SCAN the spin moments within atomic spheres are Fe2 ±1.50, Fe1 ±1.79, S2 ±0.04 μB.", "The easy axis comes out as c. Spins at right angles to it, along a, cost 0.063 meV per magnetic atom more, so K = 0.184 MJ/m³, to within about 0.009 from the k-points and their smearing. In our tests on insulators semilocal functionals have missed by as much as this K, so which direction is easiest is in some doubt.", "In meV per magnetic atom, the energy along a less that along c is made of +0.078 from spin–orbit coupling in second variation and −0.016 from the dipolar fields between the atoms (without a sample's shape). Half the change in each element's spin–orbit energy is Cu −0.005, Fe +0.095, S −0.012. That splits what two elements cause together equally between them, and would add up to the first part if second order were exact.", "Orbital moments are means over a site's atoms, projected on orthogonalised (Löwdin) atomic orbitals, in second variation, and positive where parallel to the atom's spin.", "The dipolar part is summed over the spin density of the run without spin–orbit coupling. It leaves out each atom's field on itself, taking an atom to be all the points that lie nearest to it.", "In its projected form, r²SCAN sees the spin density only along the direction that is being tested, so a tilt of the spins away from that direction has no exchange field. Symmetry lets the spins cant when they lie along some of these directions. The projected form leaves out the energy of that canting, which can exceed the whole anisotropy, and reverse its sign. Second variation in the multicollinear form, which includes canting but can also give an ion a false anisotropy, above all one of spin ½, would make the whole energy along a less that along c +0.064 meV per magnetic atom, in place of +0.063.", "The finest k-mesh has 864 points, with a smearing of 0.1 eV. The directions are compared by their free energies at that smearing. The PAW data and the cutoff, of 561 eV, are the defaults of the DFT code.", "The anisotropy is for 0 K, and includes the dipolar energy. We haven't tested the orbital moments against measurements. The anisotropy belongs to the distorted crystal, and can be quite different in space group Fd-3m, with which the relaxation began.", "The remaining notes are on the crystal's structure and ground state.", "The crystal's relaxation began in space group Fd-3m with 14 atoms in the primitive cell, and didn't keep that symmetry.", "Against the structure on which the magnetic orders were first compared, the lowest one's relaxation shifts atoms by up to 0.13 Å."]}, "run_times": {"this_property": ["r²SCAN single point, 2 runs (28 atoms, spin-polarised): 20 s (32 k-points) and 39 s (108 k-points) on 8 vCPUs (Intel Xeon).", "NumPy and SciPy, dipolar sum over the spin density: 12 s on 8 vCPUs (Intel Xeon).", "r²SCAN single point with force-theorem magnetic anisotropy, continued from the converged state, 2 runs (28 atoms, 108 k-points, 864-point k-mesh for the non-self-consistent bands, spin-polarised): 6.8 to 8.2 min each on 8 vCPUs (Intel Xeon).", "Together these used 2.2 vCPU-hours."]}}